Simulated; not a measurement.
{"material": "amorphous SiO₂/largely crystalline HfO₂ with an oxide layer of 75% P and 25% Pa", "family": "dipole layers between amorphous silica and largely crystalline hafnia", "design": {"dopant": "P", "codopant": "Pa", "share": 25}, "added_cations_1e14_per_cm2": {"P": 5.44, "Pa": 1.81}, "method": "Learned potentials made this structure. NEP89 quenched the two films, and PET-MAD relaxed them, and then, with every mass set to 25 u, melted the middle of the stack at 5000 K, held it at 3200 K for 4.5 ps, cooled it to 1400 K in 9 ps and then to 100 K, and relaxed it. r²SCAN at 500 eV (PAW, Γ point, dipole correction) then relaxed it for up to 12 steps, towards 0.12 eV/Å. Atoms tagged 0 stayed where the potentials put them, and those tagged 2 moved as one body. The undoped stacks' and crystalline oxides' values were calculated beforehand in the DFT code, with the same PAW files. A threshold shift is the vacuum step of a blank, which is the same stack with a layer of HfO₂, less this stack's. In trials with P alone, no chain of bonds joined the silica to the hafnia in 3 of 16 cells. The shift of such a cell is that of two separate faces with the oxide between them, and not of a bonded gate stack.", "check_against_measurements": "This method missed its check: for six elements, differences between mean shifts were 0.32 V off, where 0.25 was allowed and predicting no change gives 0.44. That supports a large change's direction, and not its size. The other quantities are unchecked. No measured shift was compared for P. No measured shift was compared for Pa.", "limits": "There is no silicon channel, gate metal or fixed charge, and the layer was put at the interface by hand. The potentials have no explicit long-range electrostatics. PET-MAD's energies favour large dipoles more than r²SCAN's do, so it probably exaggerates differences between layers. The slab's free faces can set its gap. The melt's height is fixed by an assumed volume for each oxide, which the added thickness mostly repeats.", "note": "This is one small glass. Its step scatters from glass to glass by 0.6 to 1.2 V, depending on the layer, so only the mean of many is a prediction. A state's shares are as the DFT code divides it among the atoms, and another division would give other shares.", "zero_of_the_shifts": "The blank only adds HfO₂ to HfO₂, which should shift nothing, yet its vacuum step lies 0.26 ± 0.05 V from that of the stack with no layer, for an unknown cause. So the zero of these shifts is unsure by about that much, and those from the blank were mostly more negative than the measured ones.", "threshold_shift_of_all_cells_V": {"mean": -0.594, "standard_error": 0.094, "cells": 126, "mean_from_the_stack_with_no_layer": -0.326}, "r2SCAN": {"vacuum_step_hafnia_less_silica_eV": -2.467, "slab_gap_eV": 1.999, "highest_filled_state_shares": {"O": 0.93, "Si": 0.0, "Hf": 0.01, "P": 0.05, "Pa": 0.01}, "lowest_empty_state_shares": {"O": 0.1, "Si": 0.0, "Hf": 0.0, "P": 0.0, "Pa": 0.89}, "threshold_shift_V": 1.719, "largest_force_left_eV_per_angstrom": 0.107, "dopants": {"P": {"effective_coordination_number": 3.84, "oxygen_bond_angstrom": 1.54, "share_of_its_oxygens_on_Si": 0.17, "share_of_its_oxygens_on_Hf": 0.43}, "Pa": {"effective_coordination_number": 5.83, "oxygen_bond_angstrom": 2.216, "share_of_its_oxygens_on_Si": 0.08, "share_of_its_oxygens_on_Hf": 0.5}}, "Si_O_Si_bridges": 45, "oxygens_on_one_Si": 6, "O_O_bonds": 0}, "structure_from_the_learned_potentials": {"cell_angstrom": [10.5, 10.5, 30.0], "elements": "O Si Si O Si Si O O O O O O O O Si Si O Si O O Si O Si O O O O O O O O O Si Si Si Si O Si O O O O O O O O O Si Si Si O O Si O Si Si Si O O Si O Si O O O O O O O O Si O O O O Hf O Hf Hf O O Hf O O Hf O O O O O O O O O Hf O O O O Hf Hf O Hf Hf Hf O O Hf O Hf O O Hf Hf Hf O Hf O Hf Hf O Hf O O O O O O O O O O O O Hf O O Hf O O Hf Hf O O O O O O O O P Pa O O O O O O P O P O O O P O O O O Pa P P", "tags": "0011110101001001111010101000011110000011100111111000010001011110000010012121122121112112222211121212122112222122222112121111111221211112222112121111111111111111111111111111", "positions_angstrom": [[3.792, 8.636, 7.587], [7.759, 6.128, 5.854], [9.752, 1.041, 9.291], [5.818, 9.17, 12.143], [0.09, 8.668, 8.871], [2.167, 9.522, 10.997], [2.529, 9.743, 5.658], [4.098, 5.272, 9.767], [0.84, 8.974, 7.461], [9.714, 7.32, 8.946], [9.82, 1.981, 7.989], [0.315, 0.647, 5.969], [1.172, 8.652, 10.073], [5.934, 2.507, 5.563], [5.158, 8.145, 8.328], [5.912, 0.286, 11.958], [8.124, 3.353, 11.728], [3.167, 1.216, 9.006], [3.279, 0.048, 15.228], [5.305, 6.587, 7.946], [0.79, 1.312, 11.815], [7.894, 6.068, 7.465], [4.749, 5.231, 11.239], [7.062, 10.428, 5.518], [6.555, 3.066, 9.548], [6.581, 5.103, 5.406], [7.075, 1.338, 7.716], [5.059, 8.904, 5.28], [7.426, 7.683, 5.445], [5.068, 8.267, 9.909], [3.216, 8.629, 11.789], [5.897, 0.694, 10.376], [7.439, 4.091, 10.453], [0.003, 4.905, 5.993], [1.467, 10.311, 6.743], [2.9, 5.617, 5.787], [6.392, 8.9, 7.586], [5.436, 4.038, 5.871], [4.645, 0.85, 12.843], [4.676, 6.634, 12.013], [8.509, 1.328, 10.27], [0.161, 3.307, 5.84], [8.515, 2.015, 5.667], [6.334, 5.028, 11.15], [1.323, 10.33, 12.125], [0.556, 1.39, 10.199], [3.024, 2.638, 9.841], [8.452, 1.785, 11.837], [6.09, 1.604, 9.007], [7.073, 1.446, 6.097], [10.377, 5.223, 7.592], [4.625, 1.343, 8.295], [3.629, 8.592, 5.951], [8.567, 4.94, 9.647], [6.535, 8.962, 5.947], [9.963, 1.967, 6.369], [4.356, 5.309, 8.211], [3.837, 3.986, 11.845], [9.2, 5.596, 5.272], [4.455, 0.841, 14.463], [3.056, 0.034, 10.091], [4.724, 8.159, 11.495], [9.621, 9.961, 9.008], [1.372, 5.433, 5.319], [4.016, 4.548, 5.2], [2.956, 5.472, 7.412], [5.168, 4.098, 7.486], [2.117, 0.875, 7.816], [9.885, 1.566, 12.56], [3.246, 7.139, 5.379], [9.157, 5.873, 8.445], [7.305, 0.901, 12.564], [4.316, 7.503, 24.8], [9.635, 4.759, 16.019], [0.819, 10.318, 24.755], [6.215, 0.076, 20.724], [4.204, 9.203, 21.157], [0.818, 3.698, 23.265], [4.319, 8.949, 23.278], [7.766, 1.325, 20.949], [6.07, 5.113, 22.784], [2.587, 5.385, 20.658], [9.492, 7.344, 19.679], [4.499, 1.188, 20.406], [4.318, 3.697, 23.267], [0.881, 6.472, 20.806], [2.581, 9.387, 19.102], [6.07, 10.362, 22.794], [0.818, 5.063, 24.74], [7.816, 10.317, 24.755], [7.82, 5.064, 24.74], [2.568, 5.111, 22.784], [7.812, 4.037, 21.196], [0.83, 0.657, 17.021], [2.568, 0.157, 20.685], [7.816, 2.259, 24.796], [1.087, 8.825, 17.086], [7.816, 7.504, 24.799], [0.902, 1.3, 20.965], [6.067, 6.359, 24.37], [4.234, 8.043, 19.391], [4.316, 2.257, 24.798], [0.818, 8.951, 23.28], [0.753, 2.804, 19.45], [7.966, 2.758, 19.475], [2.569, 2.583, 22.983], [9.568, 7.836, 22.989], [7.818, 8.95, 23.279], [9.567, 10.363, 22.799], [5.989, 5.035, 20.712], [6.067, 7.836, 22.987], [2.567, 10.364, 22.796], [9.567, 6.358, 24.37], [9.566, 1.116, 24.379], [2.568, 6.359, 24.37], [0.823, 9.236, 21.046], [9.521, 5.547, 20.718], [0.818, 2.259, 24.795], [9.661, 0.096, 20.691], [6.067, 1.112, 24.377], [9.564, 4.142, 19.383], [0.925, 7.799, 19.14], [8.349, 3.104, 17.459], [4.514, 6.431, 20.663], [2.472, 4.007, 19.218], [6.031, 3.576, 19.275], [7.972, 9.29, 21.063], [9.567, 2.584, 22.985], [4.322, 10.315, 24.752], [4.12, 2.433, 14.953], [4.319, 5.063, 24.741], [5.571, 7.067, 17.92], [0.838, 3.998, 21.171], [4.19, 8.904, 17.308], [2.802, 10.494, 17.189], [9.569, 5.111, 22.783], [6.066, 2.584, 22.984], [7.817, 3.698, 23.266], [2.568, 7.837, 22.988], [7.38, 6.319, 20.093], [4.077, 2.81, 19.143], [2.568, 1.114, 24.378], [7.054, 1.005, 18.4], [0.818, 7.504, 24.799], [1.523, 4.483, 10.773], [9.31, 2.278, 15.502], [4.415, 1.476, 17.288], [4.211, 3.884, 21.1], [4.106, 3.849, 17.184], [2.666, 6.797, 19.092], [10.49, 9.906, 17.238], [7.724, 7.94, 18.637], [5.937, 0.466, 15.059], [8.518, 6.672, 17.143], [1.989, 2.38, 12.135], [6.671, 8.934, 16.79], [9.623, 1.557, 19.266], [10.029, 9.592, 18.741], [2.512, 3.467, 11.104], [10.261, 7.074, 15.312], [9.929, 6.297, 16.495], [0.418, 3.14, 17.371], [5.105, 7.433, 15.355], [9.181, 9.909, 16.464], [5.378, 8.048, 16.645], [2.441, 1.449, 18.917], [6.214, 2.87, 16.163], [6.035, 9.109, 19.386], [0.384, 6.308, 17.708], [7.483, 1.037, 16.388], [4.709, 2.758, 16.354], [9.636, 3.31, 16.594]]}, "structure_after_r2SCAN": {"cell_angstrom": [10.5, 10.5, 30.0], "elements": "O Si Si O Si Si O O O O O O O O Si Si O Si O O Si O Si O O O O O O O O O Si Si Si Si O Si O O O O O O O O O Si Si Si O O Si O Si Si Si O O Si O Si O O O O O O O O Si O O O O Hf O Hf Hf O O Hf O O Hf O O O O O O O O O Hf O O O O Hf Hf O Hf Hf Hf O O Hf O Hf O O Hf Hf Hf O Hf O Hf Hf O Hf O O O O O O O O O O O O Hf O O Hf O O Hf Hf O O O O O O O O P Pa O O O O O O P O P O O O P O O O O Pa P P", "tags": "0011110101001001111010101000011110000011100111111000010001011110000010012121122121112112222211121212122112222122222112121111111221211112222112121111111111111111111111111111", "positions_angstrom": [[3.792, 8.636, 7.587], [7.759, 6.128, 5.854], [9.806, 1.056, 9.291], [5.833, 9.187, 12.137], [0.104, 8.666, 8.88], [2.181, 9.522, 10.998], [2.529, 9.743, 5.658], [4.082, 5.295, 9.766], [0.84, 8.974, 7.461], [9.711, 7.324, 8.945], [9.82, 1.981, 7.989], [0.315, 0.647, 5.969], [1.206, 8.638, 10.066], [5.934, 2.507, 5.563], [5.158, 8.145, 8.328], [6.035, 0.271, 11.868], [8.055, 3.366, 11.762], [3.168, 1.221, 9.004], [3.507, 0.462, 15.089], [5.305, 6.587, 7.946], [0.848, 1.332, 11.795], [7.894, 6.068, 7.465], [4.769, 5.257, 11.219], [7.062, 10.428, 5.518], [6.523, 3.063, 9.569], [6.581, 5.103, 5.406], [7.075, 1.338, 7.716], [5.059, 8.904, 5.28], [7.426, 7.683, 5.445], [5.068, 8.264, 9.911], [3.236, 8.649, 11.804], [6.012, 0.616, 10.288], [7.433, 4.097, 10.442], [0.003, 4.905, 5.993], [1.467, 10.311, 6.743], [2.9, 5.617, 5.787], [6.392, 8.9, 7.586], [5.436, 4.038, 5.871], [4.829, 1.028, 12.697], [4.687, 6.644, 12.024], [8.576, 1.434, 10.24], [0.161, 3.307, 5.84], [8.515, 2.015, 5.667], [6.354, 5.097, 11.081], [1.322, 10.334, 12.115], [0.621, 1.406, 10.181], [3.049, 2.656, 9.822], [8.513, 1.83, 11.807], [6.094, 1.607, 8.984], [7.073, 1.446, 6.097], [10.377, 5.223, 7.592], [4.625, 1.343, 8.295], [3.629, 8.592, 5.951], [8.586, 4.907, 9.634], [6.535, 8.962, 5.947], [9.963, 1.967, 6.369], [4.356, 5.309, 8.211], [3.905, 3.978, 11.826], [9.2, 5.596, 5.272], [4.696, 1.19, 14.291], [3.072, 0.048, 10.102], [4.737, 8.17, 11.499], [9.654, 9.973, 9.052], [1.372, 5.433, 5.319], [4.016, 4.548, 5.2], [2.956, 5.472, 7.412], [5.168, 4.098, 7.486], [2.117, 0.875, 7.816], [9.953, 1.667, 12.526], [3.246, 7.139, 5.379], [9.157, 5.873, 8.445], [7.445, 0.824, 12.484], [4.684, 7.959, 24.586], [9.822, 5.128, 15.87], [1.187, 10.773, 24.541], [6.596, 0.539, 20.475], [4.529, 9.624, 20.938], [1.186, 4.153, 23.051], [4.687, 9.405, 23.064], [8.145, 1.769, 20.809], [6.438, 5.568, 22.57], [2.976, 5.813, 20.431], [9.869, 7.683, 19.475], [4.857, 1.61, 20.19], [4.686, 4.152, 23.053], [1.288, 6.903, 20.585], [2.89, 9.777, 18.894], [6.438, 10.818, 22.58], [1.185, 5.519, 24.526], [8.184, 10.772, 24.54], [8.188, 5.52, 24.526], [2.936, 5.567, 22.57], [8.194, 4.492, 20.978], [1.142, 1.049, 16.881], [2.923, 0.569, 20.474], [8.184, 2.715, 24.582], [1.388, 9.201, 16.844], [8.184, 7.96, 24.585], [1.284, 1.75, 20.746], [6.435, 6.815, 24.156], [4.582, 8.47, 19.172], [4.684, 2.713, 24.584], [1.186, 9.406, 23.066], [1.109, 3.212, 19.206], [8.325, 3.155, 19.302], [2.937, 3.038, 22.769], [9.936, 8.292, 22.774], [8.186, 9.406, 23.065], [9.935, 10.819, 22.584], [6.358, 5.457, 20.5], [6.435, 8.292, 22.773], [2.935, 10.819, 22.582], [9.935, 6.813, 24.156], [9.934, 1.571, 24.165], [2.936, 6.814, 24.156], [1.18, 9.686, 20.858], [9.959, 5.908, 20.51], [1.186, 2.715, 24.581], [10.045, 0.512, 20.495], [6.435, 1.567, 24.163], [9.916, 4.536, 19.137], [1.272, 8.154, 18.866], [8.653, 3.394, 17.283], [4.877, 6.845, 20.42], [2.835, 4.411, 19.016], [6.4, 3.988, 19.072], [8.362, 9.717, 20.8], [9.935, 3.04, 22.771], [4.69, 10.771, 24.538], [4.437, 2.81, 14.745], [4.687, 5.518, 24.526], [5.97, 7.563, 17.654], [1.151, 4.448, 20.938], [4.556, 9.397, 17.149], [3.117, 10.927, 17.025], [9.937, 5.567, 22.569], [6.434, 3.039, 22.77], [8.184, 4.154, 23.052], [2.936, 8.293, 22.774], [7.682, 6.772, 19.843], [4.453, 3.23, 18.928], [2.936, 1.57, 24.164], [7.361, 1.367, 18.324], [1.186, 7.959, 24.585], [1.562, 4.478, 10.826], [9.572, 2.619, 15.31], [4.786, 1.869, 17.092], [4.582, 4.315, 20.886], [4.448, 4.236, 16.953], [3.034, 7.194, 18.839], [10.811, 10.289, 17.03], [8.099, 8.38, 18.514], [6.175, 0.851, 14.93], [8.869, 7.167, 16.97], [2.081, 2.354, 12.127], [7.038, 9.517, 16.663], [9.983, 1.949, 19.072], [10.338, 9.947, 18.528], [2.569, 3.467, 11.104], [10.554, 7.382, 15.066], [10.222, 6.664, 16.284], [0.719, 3.529, 17.126], [5.503, 8.114, 15.112], [9.506, 10.343, 16.267], [5.763, 8.607, 16.45], [2.809, 1.862, 18.691], [6.556, 3.233, 15.956], [6.392, 9.481, 19.248], [0.721, 6.661, 17.465], [7.724, 1.364, 16.248], [5.049, 3.137, 16.132], [9.91, 3.656, 16.386]]}, "run_times": ["melt and quench of 2 cells with the learned potential PET-MAD, 64 runs (172 atoms): 2,131 to 17,304 s each on 4 vCPUs (AMD EPYC, Intel Xeon).", "r²SCAN relaxation, 128 runs (172 atoms): 285 to 2,963 s each on 16 vCPUs (AMD EPYC, Intel Xeon).", "HSE06 single point, 4 runs (172 atoms): 396 to 627 s each on 16 vCPUs (AMD EPYC)."]}